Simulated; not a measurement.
{"formula": "Zn2VO4", "space_group": "C2/m", "property": "magnetic ground state among collinear orders", "method": {"name": "r²SCAN+U (U = 1 eV on V)", "program": "dft", "known_error": "On oxides and halides with a U in our tests, it told rightly whether a magnet has a net moment or is an antiferromagnet in 158 of 184, missed measured ordered moments by 0.3 μB on average, and gave an order to 10 of 11 that really have none. Its competing phases and elements may have used one too. Put on one zero, their energies agreed within 0.13 meV per atom in nine of ten, but about one magnetic run in fifty ended in another state."}, "notes": ["The moments are spins alone, and a site's is that within a sphere whose radius is about 0.4 of its atom's shortest bond.", "A label such as O1 counts that element's sites, in the structure's order.", "A U can give moments to a compound with one d electron that really has none, as it does the metal SrVO₃, and VO₂, whose ions really pair."], "caution": "Some of these results are doubtful; see the notes after them.", "structure": {"cell": {"a": 10.351, "b": 3.064, "c": 5.082, "beta": 114.78}, "sites": [["Zn", "4i", 0.3168, 0, 0.3391], ["V", "2a", 0, 0, 0], ["O", "4i", 0.1265, 0, 0.3917], ["O", "4i", 0.3902, 0, 0.0557]], "relaxed_in": "r²SCAN+U (U = 1 eV on V)", "starting_structure": "a calculated one from the Alexandria database"}, "values": {"magnetic_order": "ferromagnetic", "kind_of_order_is_decided_in_this_method": true, "net_moment_μB_per_formula_unit": 1.0, "magnetisation_T": 0.16, "site_moments_μB": {"V": 0.82, "O1": -0.04}, "list_of_orders": [{"order": "parallel spins", "energy_meV_per_magnetic_atom": 0}, {"order": "spins opposed in none of the V–V pairs at 3.06 Å, all at 5.08 Å and none at 5.40 Å", "energy_meV_per_magnetic_atom": 0.5}, {"order": "spins opposed in none of the V–V pairs at 3.06 Å, none at 5.08 Å and all at 5.40 Å", "energy_meV_per_magnetic_atom": 0.6}, {"order": "spins opposed in none of the V–V pairs at 3.06 Å, all at 5.08 Å and all at 5.40 Å", "energy_meV_per_magnetic_atom": 0.9}, {"order": "spins opposed in all of the V–V pairs at 3.06 Å, none at 5.08 Å and half at 5.40 Å", "energy_meV_per_magnetic_atom": 11.8}]}, "ground_state": {"method": "r²SCAN+U", "program": "dft", "energy_above_hull_meV_per_atom": 73}, "notes_on_the_results": {"notes": ["By their coarse meshes of k-points, the list's energies can be several meV off.", "The crystal's relaxation moved far from the starting structure.", "Another structure of this formula, one from the Materials Project in space group Imma, lies 52 meV per atom below the crystal.", "This is the lowest state found from 13 collinear starts. The list's distances and energies, per V, are from rougher runs with fewer k-points, on the structure relaxed from parallel spins. With the full k-points, and relaxed only where that promised a gain, the best other state lies 0.5 meV per V higher. The list leaves out further states, from +4.3 up.", "The electrons with a U may settle in several states, and this is the lowest that a search found in this cell."]}}